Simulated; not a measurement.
{"material": "amorphous Hf₀.₉Sc₀.₁O₁.₉₅ on GaN", "family": "amorphous insulators on GaN and silicon carbide", "design": {"channel": "GaN", "host": "Hf", "guest": "Sc", "share": 0.1, "nitrogen": 0}, "what": "one periodic stack of amorphous Hf₀.₉Sc₀.₁O₁.₉₅ and GaN(0001), with two interfaces", "formula": "Ga120Hf32Sc4H18N120O79", "method": "Quenched from the melt with the learned potential PET-MAD, and partly relaxed in r²SCAN with the channel's inner planes held. The barriers use this stack's line-up, HSE06 edges for the channel, and dielectric-dependent PBE0 edges for the vibrating glass. The channel is two mirrored halves, whose backs are capped with hydrogen and face each other across a gap.", "check_against_measurements": {"summary": "Barriers for holes were compared with 18 photoemission values from three groups, mostly of simple oxides on GaN. A change of insulator within one group's values was 0.63 eV off, against 1.03 eV for predicting no change, but among the metal oxides alone it was hardly better than predicting no change. Barriers for electrons failed the same check (1.6 eV off, no better than no change), and oxynitrides, the interface's own dipole and the other properties are unchecked.", "properties": {"barrier for holes": {"bar": "missed, with an error in a change of 0.63 eV, where 0.5 was allowed and predicting no change gives 1.03", "least_change_taken_as_resolved": "0.65 eV"}}, "failed": {"barrier for electrons": "an error in a change of 1.63 eV, against a bar of 0.50 and 1.60 for predicting no change"}}, "known_limit": "Against 12 measured cases on GaN and SiC, ten of this method's conduction edges were within about 0.8 eV, as often high as low. MgO's was about 3 eV too low, and that of an oxide of Al and Ti 1.5 eV too high. So a change in the barrier for electrons between insulators was no better than predicting none.", "caveats": ["By our own rule, a cell is partly crystallised if its cations' strongest Bragg peak is over half a perfect crystal's. Glassy ones have 0.15 to 0.4 of it, and some lie between.", "The hybrid's gaps of these glasses can miss those of real films by about 2 eV either way. Silica's is 9.9 eV against a measured 8.9 (Afanas'ev and Stesmans, 2000), and MgO's barriers on GaN are 2.3 eV for holes and 0.1 for electrons, against a measured 1.2 and 2.8 (Supardan and colleagues, 2019)."], "against_photoemission": "This very pair wasn't compared. In the check's HfO₂ on GaN, the barrier for holes is 0.31 eV above the median of 2 series of measurements (whose values span 1.3 eV). This design may miss by another amount.", "quench_ps": 13.8, "partly_crystallised": false, "strongest_bragg_peak_of_the_cations": 0.438, "barriers_ev": {"electrons": 1.45, "holes": 1.458}, "r2scan_gap_at_one_k_point_ev": 2.428, "largest_force_left_ev_angstrom": 0.026, "structure_from_learned_potential": {"lattice_angstrom": [[9.567, 5.524, 0.0], [-9.567, 5.524, 0.0], [0.0, 0.0, 44.434]], "sites_fractional": [["Ga", 0.0019, 0.4956, 0.6296], ["Ga", 0.1688, 0.8343, 0.6319], ["Ga", 0.0026, 0.0037, 0.6295], ["Ga", 0.1713, 0.3355, 0.6296], ["Ga", 0.3349, 0.668, 0.6313], ["Ga", 0.3363, 0.1689, 0.6324], ["Ga", 0.5032, 0.506, 0.6324], ["Ga", 0.6704, 0.8352, 0.6309], ["Ga", 0.5, 0.0011, 0.6325], ["Ga", 0.669, 0.3358, 0.6336], ["Ga", 0.8363, 0.667, 0.631], ["Ga", 0.8317, 0.1654, 0.6295], ["N", 0.1672, 0.6671, 0.6173], ["N", 0.3348, 0.0011, 0.6173], ["N", 0.173, 0.17, 0.6161], ["N", 0.3374, 0.5044, 0.6163], ["N", 0.5022, 0.8359, 0.6176], ["N", 0.5032, 0.3373, 0.6187], ["N", 0.6709, 0.6689, 0.6168], ["N", 0.8348, 0.0004, 0.6158], ["N", 0.6641, 0.1685, 0.6175], ["N", 0.834, 0.4987, 0.6171], ["N", 0.0022, 0.8331, 0.6171], ["N", 0.001, 0.3298, 0.6156], ["Ga", 0.167, 0.6671, 0.5731], ["Ga", 0.3336, 0.0003, 0.5734], ["Ga", 0.1682, 0.1673, 0.5727], ["Ga", 0.3343, 0.5009, 0.5729], ["Ga", 0.5003, 0.834, 0.5734], ["Ga", 0.5005, 0.3339, 0.574], ["Ga", 0.6671, 0.6668, 0.5731], ["Ga", 0.8334, 0.9998, 0.5724], ["Ga", 0.6657, 0.1671, 0.5733], ["Ga", 0.8327, 0.4993, 0.5732], ["Ga", 0.0004, 0.8329, 0.5731], ["Ga", 0.0002, 0.3326, 0.5723], ["N", 0.0, 0.5, 0.5586], ["N", 0.1667, 0.8333, 0.5586], ["N", 0.0, 0.0, 0.5586], ["N", 0.1667, 0.3333, 0.5586], ["N", 0.3333, 0.6667, 0.5586], ["N", 0.3333, 0.1667, 0.5586], ["N", 0.5, 0.5, 0.5586], ["N", 0.6667, 0.8333, 0.5586], ["N", 0.5, 0.0, 0.5586], ["N", 0.6667, 0.3333, 0.5586], ["N", 0.8333, 0.6667, 0.5586], ["N", 0.8333, 0.1667, 0.5586], ["Ga", 0.0, 0.5, 0.5145], ["Ga", 0.1667, 0.8333, 0.5145], ["Ga", 0.0, 0.0, 0.5145], ["Ga", 0.1667, 0.3333, 0.5145], ["Ga", 0.3333, 0.6667, 0.5145], ["Ga", 0.3333, 0.1667, 0.5145], ["Ga", 0.5, 0.5, 0.5145], ["Ga", 0.6667, 0.8333, 0.5145], ["Ga", 0.5, 0.0, 0.5145], ["Ga", 0.6667, 0.3333, 0.5145], ["Ga", 0.8333, 0.6667, 0.5145], ["Ga", 0.8333, 0.1667, 0.5145], ["N", 0.1667, 0.6667, 0.5001], ["N", 0.3333, 1.0, 0.5001], ["N", 0.1667, 0.1667, 0.5001], ["N", 0.3333, 0.5, 0.5001], ["N", 0.5, 0.8333, 0.5001], ["N", 0.5, 0.3333, 0.5001], ["N", 0.6667, 0.6667, 0.5001], ["N", 0.8333, 1.0, 0.5001], ["N", 0.6667, 0.1667, 0.5001], ["N", 0.8333, 0.5, 0.5001], ["N", 0.0, 0.8333, 0.5001], ["N", 1.0, 0.3333, 0.5001], ["Ga", 0.1667, 0.6667, 0.4561], ["Ga", 0.3333, 1.0, 0.4561], ["Ga", 0.1667, 0.1667, 0.4561], ["Ga", 0.3333, 0.5, 0.4561], ["Ga", 0.5, 0.8333, 0.4561], ["Ga", 0.5, 0.3333, 0.4561], ["Ga", 0.6667, 0.6667, 0.4561], ["Ga", 0.8333, 1.0, 0.4561], ["Ga", 0.6667, 0.1667, 0.4561], ["Ga", 0.8333, 0.5, 0.4561], ["Ga", 0.0, 0.8333, 0.4561], ["Ga", 1.0, 0.3333, 0.4561], ["N", 0.0, 0.5, 0.4417], ["N", 0.1667, 0.8333, 0.4417], ["N", 0.0, 0.0, 0.4417], ["N", 0.1667, 0.3333, 0.4417], ["N", 0.3333, 0.6667, 0.4417], ["N", 0.3333, 0.1667, 0.4417], ["N", 0.5, 0.5, 0.4417], ["N", 0.6667, 0.8333, 0.4417], ["N", 0.5, 0.0, 0.4417], ["N", 0.6667, 0.3333, 0.4417], ["N", 0.8333, 0.6667, 0.4417], ["N", 0.8333, 0.1667, 0.4417], ["Ga", 0.0, 0.5, 0.3976], ["Ga", 0.1667, 0.8333, 0.3976], ["Ga", 0.0, 0.0, 0.3976], ["Ga", 0.1667, 0.3333, 0.3976], ["Ga", 0.3333, 0.6667, 0.3976], ["Ga", 0.3333, 0.1667, 0.3976], ["Ga", 0.5, 0.5, 0.3976], ["Ga", 0.6667, 0.8333, 0.3976], ["Ga", 0.5, 0.0, 0.3976], ["Ga", 0.6667, 0.3333, 0.3976], ["Ga", 0.8333, 0.6667, 0.3976], ["Ga", 0.8333, 0.1667, 0.3976], ["N", 0.1667, 0.6667, 0.3832], ["N", 0.3333, 1.0, 0.3832], ["N", 0.1667, 0.1667, 0.3832], ["N", 0.3333, 0.5, 0.3832], ["N", 0.5, 0.8333, 0.3832], ["N", 0.5, 0.3333, 0.3832], ["N", 0.6667, 0.6667, 0.3832], ["N", 0.8333, 1.0, 0.3832], ["N", 0.6667, 0.1667, 0.3832], ["N", 0.8333, 0.5, 0.3832], ["N", 0.0, 0.8333, 0.3832], ["N", 1.0, 0.3333, 0.3832], ["H", 0.3333, 1.0, 0.3603], ["H", 0.1667, 0.1667, 0.3603], ["H", 0.3333, 0.5, 0.3603], ["H", 0.5, 0.8333, 0.3603], ["H", 0.6667, 0.6667, 0.3603], ["H", 0.6667, 0.1667, 0.3603], ["H", 0.8333, 0.5, 0.3603], ["H", 0.0, 0.8333, 0.3603], ["H", 1.0, 0.3333, 0.3603], ["Ga", 0.999, 0.4962, 0.9968], ["Ga", 0.1611, 0.8281, 0.9995], ["Ga", 0.9969, 0.9931, 0.9997], ["Ga", 0.1573, 0.3245, 0.0005], ["Ga", 0.3312, 0.6666, 0.9987], ["Ga", 0.3288, 0.1648, 0.0009], ["Ga", 0.4938, 0.4943, 0.002], ["Ga", 0.6628, 0.8321, 0.0007], ["Ga", 0.4937, 0.9965, 0.0032], ["Ga", 0.6661, 0.332, 0.0003], ["Ga", 0.8292, 0.665, 0.0001], ["Ga", 0.8288, 0.1597, 0.9997], ["N", 0.1634, 0.6625, 0.0134], ["N", 0.3256, 0.9965, 0.0149], ["N", 0.1615, 0.1607, 0.015], ["N", 0.3257, 0.4956, 0.0135], ["N", 0.497, 0.8311, 0.0154], ["N", 0.4982, 0.3306, 0.0152], ["N", 0.6611, 0.6628, 0.0144], ["N", 0.8312, 0.994, 0.0148], ["N", 0.6646, 0.164, 0.0147], ["N", 0.8336, 0.4995, 0.0129], ["N", 0.9954, 0.8284, 0.0149], ["N", 0.9943, 0.3296, 0.014], ["Ga", 0.166, 0.6658, 0.0575], ["Ga", 0.3315, 0.9993, 0.0587], ["Ga", 0.1658, 0.1656, 0.0586], ["Ga", 0.3319, 0.4998, 0.0581], ["Ga", 0.4997, 0.8325, 0.0589], ["Ga", 0.5001, 0.3328, 0.0588], ["Ga", 0.6666, 0.6666, 0.0585], ["Ga", 0.8335, 0.9993, 0.0584], ["Ga", 0.6673, 0.1667, 0.0585], ["Ga", 0.8343, 0.5003, 0.0576], ["Ga", 0.9997, 0.8331, 0.0584], ["Ga", 0.9992, 0.3333, 0.0579], ["N", 0.0, 0.5, 0.0729], ["N", 0.1667, 0.8333, 0.0729], ["N", 0.0, 0.0, 0.0729], ["N", 0.1667, 0.3333, 0.0729], ["N", 0.3333, 0.6667, 0.0729], ["N", 0.3333, 0.1667, 0.0729], ["N", 0.5, 0.5, 0.0729], ["N", 0.6667, 0.8333, 0.0729], ["N", 0.5, 0.0, 0.0729], ["N", 0.6667, 0.3333, 0.0729], ["N", 0.8333, 0.6667, 0.0729], ["N", 0.8333, 0.1667, 0.0729], ["Ga", 0.0, 0.5, 0.1169], ["Ga", 0.1667, 0.8333, 0.1169], ["Ga", 0.0, 0.0, 0.1169], ["Ga", 0.1667, 0.3333, 0.1169], ["Ga", 0.3333, 0.6667, 0.1169], ["Ga", 0.3333, 0.1667, 0.1169], ["Ga", 0.5, 0.5, 0.1169], ["Ga", 0.6667, 0.8333, 0.1169], ["Ga", 0.5, 0.0, 0.1169], ["Ga", 0.6667, 0.3333, 0.1169], ["Ga", 0.8333, 0.6667, 0.1169], ["Ga", 0.8333, 0.1667, 0.1169], ["N", 0.1667, 0.6667, 0.1313], ["N", 0.3333, 1.0, 0.1313], ["N", 0.1667, 0.1667, 0.1313], ["N", 0.3333, 0.5, 0.1313], ["N", 0.5, 0.8333, 0.1313], ["N", 0.5, 0.3333, 0.1313], ["N", 0.6667, 0.6667, 0.1313], ["N", 0.8333, 1.0, 0.1313], ["N", 0.6667, 0.1667, 0.1313], ["N", 0.8333, 0.5, 0.1313], ["N", 0.0, 0.8333, 0.1313], ["N", 1.0, 0.3333, 0.1313], ["Ga", 0.1667, 0.6667, 0.1753], ["Ga", 0.3333, 1.0, 0.1753], ["Ga", 0.1667, 0.1667, 0.1753], ["Ga", 0.3333, 0.5, 0.1753], ["Ga", 0.5, 0.8333, 0.1753], ["Ga", 0.5, 0.3333, 0.1753], ["Ga", 0.6667, 0.6667, 0.1753], ["Ga", 0.8333, 1.0, 0.1753], ["Ga", 0.6667, 0.1667, 0.1753], ["Ga", 0.8333, 0.5, 0.1753], ["Ga", 0.0, 0.8333, 0.1753], ["Ga", 1.0, 0.3333, 0.1753], ["N", 0.0, 0.5, 0.1898], ["N", 0.1667, 0.8333, 0.1898], ["N", 0.0, 0.0, 0.1898], ["N", 0.1667, 0.3333, 0.1898], ["N", 0.3333, 0.6667, 0.1898], ["N", 0.3333, 0.1667, 0.1898], ["N", 0.5, 0.5, 0.1898], ["N", 0.6667, 0.8333, 0.1898], ["N", 0.5, 0.0, 0.1898], ["N", 0.6667, 0.3333, 0.1898], ["N", 0.8333, 0.6667, 0.1898], ["N", 0.8333, 0.1667, 0.1898], ["Ga", 0.0, 0.5, 0.2338], ["Ga", 0.1667, 0.8333, 0.2338], ["Ga", 0.0, 0.0, 0.2338], ["Ga", 0.1667, 0.3333, 0.2338], ["Ga", 0.3333, 0.6667, 0.2338], ["Ga", 0.3333, 0.1667, 0.2338], ["Ga", 0.5, 0.5, 0.2338], ["Ga", 0.6667, 0.8333, 0.2338], ["Ga", 0.5, 0.0, 0.2338], ["Ga", 0.6667, 0.3333, 0.2338], ["Ga", 0.8333, 0.6667, 0.2338], ["Ga", 0.8333, 0.1667, 0.2338], ["N", 0.1667, 0.6667, 0.2482], ["N", 0.3333, 1.0, 0.2482], ["N", 0.1667, 0.1667, 0.2482], ["N", 0.3333, 0.5, 0.2482], ["N", 0.5, 0.8333, 0.2482], ["N", 0.5, 0.3333, 0.2482], ["N", 0.6667, 0.6667, 0.2482], ["N", 0.8333, 1.0, 0.2482], ["N", 0.6667, 0.1667, 0.2482], ["N", 0.8333, 0.5, 0.2482], ["N", 0.0, 0.8333, 0.2482], ["N", 1.0, 0.3333, 0.2482], ["H", 0.3333, 1.0, 0.2712], ["H", 0.1667, 0.1667, 0.2712], ["H", 0.3333, 0.5, 0.2712], ["H", 0.5, 0.8333, 0.2712], ["H", 0.6667, 0.6667, 0.2712], ["H", 0.6667, 0.1667, 0.2712], ["H", 0.8333, 0.5, 0.2712], ["H", 0.0, 0.8333, 0.2712], ["H", 1.0, 0.3333, 0.2712], ["O", 0.4709, 0.9951, 0.9615], ["Hf", 0.0233, 0.4634, 0.9135], ["O", 0.4135, 0.076, 0.7942], ["O", 0.4974, 0.9989, 0.6753], ["Hf", 0.3197, 0.3381, 0.9327], ["O", 0.1263, 0.8158, 0.9589], ["O", 0.1422, 0.9116, 0.8947], ["Hf", 0.2386, 0.3316, 0.812], ["O", 0.3284, 0.6733, 0.6733], ["O", 0.0316, 0.0192, 0.6695], ["O", 0.917, 0.3844, 0.7266], ["O", 0.329, 0.0008, 0.7245], ["Hf", 0.8702, 0.1096, 0.8175], ["O", 0.655, 0.3175, 0.959], ["Hf", 0.6054, 0.2138, 0.8148], ["O", 0.9888, 0.8821, 0.7269], ["O", 0.4148, 0.3393, 0.7878], ["Hf", 0.3532, 0.5942, 0.8847], ["O", 0.1518, 0.1669, 0.7842], ["O", 0.1792, 0.3551, 0.6705], ["O", 0.2432, 0.5016, 0.7918], ["O", 0.9231, 0.251, 0.9036], ["Hf", 0.7963, 0.2616, 0.7612], ["Hf", 0.6348, 0.655, 0.9361], ["O", 0.7075, 0.8365, 0.73], ["O", 0.157, 0.3922, 0.7264], ["O", 0.1633, 0.2001, 0.905], ["Hf", 0.967, 0.8521, 0.8143], ["O", 0.9233, 0.1866, 0.7734], ["O", 0.8756, 0.948, 0.7908], ["O", 0.1814, 0.1388, 0.73], ["Hf", 0.9954, 0.8155, 0.9316], ["O", 0.4448, 0.8121, 0.7852], ["O", 0.5879, 0.0729, 0.91], ["O", 0.1424, 0.5429, 0.8709], ["O", 0.7665, 0.5667, 0.7314], ["Hf", 0.5124, 0.1736, 0.7024], ["O", 0.2802, 0.2136, 0.8469], ["O", 0.6874, 0.1083, 0.7963], ["O", 0.6851, 0.8416, 0.6725], ["O", 0.9804, 0.4611, 0.6703], ["Hf", 0.7371, 0.1975, 0.8803], ["O", 0.0105, 0.6518, 0.9035], ["O", 0.3548, 0.7033, 0.9583], ["O", 0.0581, 0.6453, 0.7205], ["O", 0.5608, 0.7485, 0.8487], ["O", 0.4843, 0.2879, 0.736], ["Hf", 0.4298, 0.6664, 0.8152], ["Hf", 0.8232, 0.5752, 0.8713], ["O", 0.6642, 0.1569, 0.7261], ["Hf", 0.1583, 0.0035, 0.6961], ["O", 0.8133, 0.6837, 0.958], ["Hf", 0.5068, 0.1694, 0.938], ["Hf", 0.2822, 0.8634, 0.8003], ["O", 0.8136, 0.2878, 0.8368], ["O", 0.8305, 0.7529, 0.8482], ["O", 0.145, 0.2801, 0.9593], ["Sc", 0.0003, 0.2952, 0.6943], ["Hf", 0.5902, 0.4777, 0.762], ["O", 0.4327, 0.2512, 0.9068], ["Hf", 0.9869, 0.0559, 0.7525], ["Hf", 0.8644, 0.5068, 0.6973], ["O", 0.1335, 0.9238, 0.7782], ["Hf", 0.1183, 0.5186, 0.7519], ["O", 0.6382, 0.8162, 0.9587], ["Hf", 0.9983, 0.7398, 0.7527], ["Hf", 0.3261, 0.8161, 0.7018], ["O", 0.9008, 0.1071, 0.7191], ["Hf", 0.4651, 0.344, 0.8672], ["Sc", 0.6827, 0.6772, 0.698], ["O", 0.8122, 0.402, 0.8925], ["O", 0.8289, 0.6457, 0.6732], ["O", 0.3395, 0.7728, 0.8975], ["O", 0.8184, 0.1532, 0.6705], ["O", 0.5519, 0.6314, 0.7854], ["O", 0.9792, 0.0187, 0.8416], ["O", 0.5129, 0.8889, 0.7224], ["O", 0.0044, 0.4798, 0.9559], ["O", 0.1575, 0.71, 0.7731], ["Hf", 0.1687, 0.7522, 0.8702], ["O", 0.3474, 0.1559, 0.6745], ["O", 0.3467, 0.1891, 0.9593], ["Sc", 0.0091, 0.453, 0.8282], ["O", 0.9631, 0.4394, 0.7839], ["O", 0.8692, 0.6895, 0.7866], ["O", 0.6464, 0.4647, 0.8485], ["O", 0.3558, 0.4857, 0.8451], ["O", 0.3156, 0.6546, 0.7309], ["Sc", 0.3282, 0.504, 0.6979], ["Hf", 0.484, 0.8537, 0.9334], ["O", 0.5512, 0.1998, 0.8579], ["O", 0.5089, 0.5626, 0.7298], ["O", 0.4642, 0.49, 0.8996], ["O", 0.2296, 0.4703, 0.9165], ["O", 0.5748, 0.7627, 0.9054], ["O", 0.4852, 0.4915, 0.9593], ["O", 0.1599, 0.8871, 0.8357], ["O", 0.8351, 0.1272, 0.9598], ["O", 0.9834, 0.6173, 0.8435], ["O", 0.2981, 0.7476, 0.8343], ["Hf", 0.9754, 0.1309, 0.9335], ["O", 0.6783, 0.3512, 0.7806], ["Hf", 0.5172, 0.7416, 0.7497], ["Hf", 0.1203, 0.0589, 0.8736], ["Hf", 0.704, 0.996, 0.7013], ["O", 0.753, 0.0326, 0.8582], ["O", 0.6717, 0.3384, 0.6773], ["O", 0.9208, 0.9689, 0.9008], ["O", 0.1886, 0.85, 0.6742], ["Hf", 0.3128, 0.1485, 0.7636], ["O", 0.9967, 0.9784, 0.9572], ["Hf", 0.7424, 0.8454, 0.8723], ["O", 0.0495, 0.2851, 0.8291], ["O", 0.5078, 0.5385, 0.6732], ["O", 0.7726, 0.6873, 0.9018]]}, "structure_after_r2scan": {"lattice_angstrom": [[9.567, 5.524, 0.0], [-9.567, 5.524, 0.0], [0.0, 0.0, 44.434]], "sites_fractional": [["Ga", 0.0026, 0.4976, 0.6299], ["Ga", 0.1697, 0.8358, 0.632], ["Ga", 0.004, 0.0047, 0.6297], ["Ga", 0.1723, 0.337, 0.6298], ["Ga", 0.3361, 0.6697, 0.6312], ["Ga", 0.3376, 0.1701, 0.6324], ["Ga", 0.504, 0.5073, 0.6324], ["Ga", 0.6715, 0.8367, 0.6309], ["Ga", 0.5015, 0.0029, 0.6323], ["Ga", 0.6702, 0.3371, 0.6336], ["Ga", 0.8372, 0.6685, 0.6311], ["Ga", 0.8331, 0.1671, 0.6296], ["N", 0.1681, 0.6686, 0.6174], ["N", 0.3358, 0.0024, 0.6173], ["N", 0.1742, 0.1715, 0.6163], ["N", 0.3384, 0.5058, 0.6164], ["N", 0.5036, 0.8376, 0.6175], ["N", 0.5044, 0.3386, 0.6187], ["N", 0.6719, 0.6703, 0.6169], ["N", 0.8363, 0.002, 0.6159], ["N", 0.6657, 0.1702, 0.6174], ["N", 0.8347, 0.5, 0.6172], ["N", 0.0033, 0.8344, 0.6171], ["N", 0.0023, 0.332, 0.6158], ["Ga", 0.167, 0.6673, 0.5732], ["Ga", 0.3337, 0.0005, 0.5734], ["Ga", 0.1683, 0.1676, 0.5728], ["Ga", 0.3344, 0.501, 0.5729], ["Ga", 0.5006, 0.8342, 0.5734], ["Ga", 0.5007, 0.3341, 0.574], ["Ga", 0.6672, 0.667, 0.5732], ["Ga", 0.8336, 0.0, 0.5726], ["Ga", 0.6659, 0.1673, 0.5734], ["Ga", 0.8327, 0.4995, 0.5732], ["Ga", 0.0005, 0.833, 0.5732], ["Ga", 0.0004, 0.333, 0.5725], ["N", 0.0, 0.5, 0.5586], ["N", 0.1667, 0.8333, 0.5586], ["N", 0.0, 0.0, 0.5586], ["N", 0.1667, 0.3333, 0.5586], ["N", 0.3333, 0.6667, 0.5586], ["N", 0.3333, 0.1667, 0.5586], ["N", 0.5, 0.5, 0.5586], ["N", 0.6667, 0.8333, 0.5586], ["N", 0.5, 0.0, 0.5586], ["N", 0.6667, 0.3333, 0.5586], ["N", 0.8333, 0.6667, 0.5586], ["N", 0.8333, 0.1667, 0.5586], ["Ga", 0.0, 0.5, 0.5145], ["Ga", 0.1667, 0.8333, 0.5145], ["Ga", 0.0, 0.0, 0.5145], ["Ga", 0.1667, 0.3333, 0.5145], ["Ga", 0.3333, 0.6667, 0.5145], ["Ga", 0.3333, 0.1667, 0.5145], ["Ga", 0.5, 0.5, 0.5145], ["Ga", 0.6667, 0.8333, 0.5145], ["Ga", 0.5, 0.0, 0.5145], ["Ga", 0.6667, 0.3333, 0.5145], ["Ga", 0.8333, 0.6667, 0.5145], ["Ga", 0.8333, 0.1667, 0.5145], ["N", 0.1667, 0.6667, 0.5001], ["N", 0.3333, 1.0, 0.5001], ["N", 0.1667, 0.1667, 0.5001], ["N", 0.3333, 0.5, 0.5001], ["N", 0.5, 0.8333, 0.5001], ["N", 0.5, 0.3333, 0.5001], ["N", 0.6667, 0.6667, 0.5001], ["N", 0.8333, 1.0, 0.5001], ["N", 0.6667, 0.1667, 0.5001], ["N", 0.8333, 0.5, 0.5001], ["N", 0.0, 0.8333, 0.5001], ["N", 1.0, 0.3333, 0.5001], ["Ga", 0.1667, 0.6667, 0.4561], ["Ga", 0.3333, 1.0, 0.4561], ["Ga", 0.1667, 0.1667, 0.4561], ["Ga", 0.3333, 0.5, 0.4561], ["Ga", 0.5, 0.8333, 0.4561], ["Ga", 0.5, 0.3333, 0.4561], ["Ga", 0.6667, 0.6667, 0.4561], ["Ga", 0.8333, 1.0, 0.4561], ["Ga", 0.6667, 0.1667, 0.4561], ["Ga", 0.8333, 0.5, 0.4561], ["Ga", 0.0, 0.8333, 0.4561], ["Ga", 1.0, 0.3333, 0.4561], ["N", 0.0, 0.5, 0.4417], ["N", 0.1667, 0.8333, 0.4417], ["N", 0.0, 0.0, 0.4417], ["N", 0.1667, 0.3333, 0.4417], ["N", 0.3333, 0.6667, 0.4417], ["N", 0.3333, 0.1667, 0.4417], ["N", 0.5, 0.5, 0.4417], ["N", 0.6667, 0.8333, 0.4417], ["N", 0.5, 0.0, 0.4417], ["N", 0.6667, 0.3333, 0.4417], ["N", 0.8333, 0.6667, 0.4417], ["N", 0.8333, 0.1667, 0.4417], ["Ga", 0.0, 0.5, 0.3976], ["Ga", 0.1667, 0.8333, 0.3976], ["Ga", 0.0, 0.0, 0.3976], ["Ga", 0.1667, 0.3333, 0.3976], ["Ga", 0.3333, 0.6667, 0.3976], ["Ga", 0.3333, 0.1667, 0.3976], ["Ga", 0.5, 0.5, 0.3976], ["Ga", 0.6667, 0.8333, 0.3976], ["Ga", 0.5, 0.0, 0.3976], ["Ga", 0.6667, 0.3333, 0.3976], ["Ga", 0.8333, 0.6667, 0.3976], ["Ga", 0.8333, 0.1667, 0.3976], ["N", 0.1667, 0.6667, 0.3832], ["N", 0.3333, 1.0, 0.3832], ["N", 0.1667, 0.1667, 0.3832], ["N", 0.3333, 0.5, 0.3832], ["N", 0.5, 0.8333, 0.3832], ["N", 0.5, 0.3333, 0.3832], ["N", 0.6667, 0.6667, 0.3832], ["N", 0.8333, 1.0, 0.3832], ["N", 0.6667, 0.1667, 0.3832], ["N", 0.8333, 0.5, 0.3832], ["N", 0.0, 0.8333, 0.3832], ["N", 1.0, 0.3333, 0.3832], ["H", 0.3333, 1.0, 0.3603], ["H", 0.1667, 0.1667, 0.3603], ["H", 0.3333, 0.5, 0.3603], ["H", 0.5, 0.8333, 0.3603], ["H", 0.6667, 0.6667, 0.3603], ["H", 0.6667, 0.1667, 0.3603], ["H", 0.8333, 0.5, 0.3603], ["H", 0.0, 0.8333, 0.3603], ["H", 1.0, 0.3333, 0.3603], ["Ga", 0.0, 0.4975, 0.9972], ["Ga", 0.1616, 0.8295, 0.9994], ["Ga", 0.998, 0.9947, 0.0], ["Ga", 0.1589, 0.3262, 0.0007], ["Ga", 0.3326, 0.6682, 0.9982], ["Ga", 0.3297, 0.166, 0.0012], ["Ga", 0.4954, 0.496, 0.0019], ["Ga", 0.6639, 0.8332, 0.0003], ["Ga", 0.4944, 0.9975, 0.0033], ["Ga", 0.667, 0.333, 0.0005], ["Ga", 0.83, 0.6666, 0.9997], ["Ga", 0.8301, 0.1612, 0.9997], ["N", 0.1651, 0.6642, 0.0133], ["N", 0.3264, 0.9975, 0.0149], ["N", 0.1627, 0.1621, 0.0152], ["N", 0.3273, 0.4974, 0.0134], ["N", 0.4983, 0.8322, 0.0152], ["N", 0.4994, 0.3323, 0.0153], ["N", 0.6624, 0.6645, 0.0144], ["N", 0.8318, 0.9951, 0.0148], ["N", 0.6654, 0.1648, 0.0147], ["N", 0.8345, 0.5011, 0.013], ["N", 0.9958, 0.8293, 0.0149], ["N", 0.9955, 0.3307, 0.0141], ["Ga", 0.1664, 0.6662, 0.0575], ["Ga", 0.3315, 0.9994, 0.0587], ["Ga", 0.1659, 0.1658, 0.0587], ["Ga", 0.332, 0.5001, 0.058], ["Ga", 0.4998, 0.8326, 0.0587], ["Ga", 0.5002, 0.3331, 0.0588], ["Ga", 0.6668, 0.6669, 0.0584], ["Ga", 0.8334, 0.9994, 0.0583], ["Ga", 0.6673, 0.1668, 0.0585], ["Ga", 0.8344, 0.5007, 0.0576], ["Ga", 0.9996, 0.8331, 0.0584], ["Ga", 0.9993, 0.3334, 0.058], ["N", 0.0, 0.5, 0.0729], ["N", 0.1667, 0.8333, 0.0729], ["N", 0.0, 0.0, 0.0729], ["N", 0.1667, 0.3333, 0.0729], ["N", 0.3333, 0.6667, 0.0729], ["N", 0.3333, 0.1667, 0.0729], ["N", 0.5, 0.5, 0.0729], ["N", 0.6667, 0.8333, 0.0729], ["N", 0.5, 0.0, 0.0729], ["N", 0.6667, 0.3333, 0.0729], ["N", 0.8333, 0.6667, 0.0729], ["N", 0.8333, 0.1667, 0.0729], ["Ga", 0.0, 0.5, 0.1169], ["Ga", 0.1667, 0.8333, 0.1169], ["Ga", 0.0, 0.0, 0.1169], ["Ga", 0.1667, 0.3333, 0.1169], ["Ga", 0.3333, 0.6667, 0.1169], ["Ga", 0.3333, 0.1667, 0.1169], ["Ga", 0.5, 0.5, 0.1169], ["Ga", 0.6667, 0.8333, 0.1169], ["Ga", 0.5, 0.0, 0.1169], ["Ga", 0.6667, 0.3333, 0.1169], ["Ga", 0.8333, 0.6667, 0.1169], ["Ga", 0.8333, 0.1667, 0.1169], ["N", 0.1667, 0.6667, 0.1313], ["N", 0.3333, 1.0, 0.1313], ["N", 0.1667, 0.1667, 0.1313], ["N", 0.3333, 0.5, 0.1313], ["N", 0.5, 0.8333, 0.1313], ["N", 0.5, 0.3333, 0.1313], ["N", 0.6667, 0.6667, 0.1313], ["N", 0.8333, 1.0, 0.1313], ["N", 0.6667, 0.1667, 0.1313], ["N", 0.8333, 0.5, 0.1313], ["N", 0.0, 0.8333, 0.1313], ["N", 1.0, 0.3333, 0.1313], ["Ga", 0.1667, 0.6667, 0.1753], ["Ga", 0.3333, 1.0, 0.1753], ["Ga", 0.1667, 0.1667, 0.1753], ["Ga", 0.3333, 0.5, 0.1753], ["Ga", 0.5, 0.8333, 0.1753], ["Ga", 0.5, 0.3333, 0.1753], ["Ga", 0.6667, 0.6667, 0.1753], ["Ga", 0.8333, 1.0, 0.1753], ["Ga", 0.6667, 0.1667, 0.1753], ["Ga", 0.8333, 0.5, 0.1753], ["Ga", 0.0, 0.8333, 0.1753], ["Ga", 1.0, 0.3333, 0.1753], ["N", 0.0, 0.5, 0.1898], ["N", 0.1667, 0.8333, 0.1898], ["N", 0.0, 0.0, 0.1898], ["N", 0.1667, 0.3333, 0.1898], ["N", 0.3333, 0.6667, 0.1898], ["N", 0.3333, 0.1667, 0.1898], ["N", 0.5, 0.5, 0.1898], ["N", 0.6667, 0.8333, 0.1898], ["N", 0.5, 0.0, 0.1898], ["N", 0.6667, 0.3333, 0.1898], ["N", 0.8333, 0.6667, 0.1898], ["N", 0.8333, 0.1667, 0.1898], ["Ga", 0.0, 0.5, 0.2338], ["Ga", 0.1667, 0.8333, 0.2338], ["Ga", 0.0, 0.0, 0.2338], ["Ga", 0.1667, 0.3333, 0.2338], ["Ga", 0.3333, 0.6667, 0.2338], ["Ga", 0.3333, 0.1667, 0.2338], ["Ga", 0.5, 0.5, 0.2338], ["Ga", 0.6667, 0.8333, 0.2338], ["Ga", 0.5, 0.0, 0.2338], ["Ga", 0.6667, 0.3333, 0.2338], ["Ga", 0.8333, 0.6667, 0.2338], ["Ga", 0.8333, 0.1667, 0.2338], ["N", 0.1667, 0.6667, 0.2482], ["N", 0.3333, 1.0, 0.2482], ["N", 0.1667, 0.1667, 0.2482], ["N", 0.3333, 0.5, 0.2482], ["N", 0.5, 0.8333, 0.2482], ["N", 0.5, 0.3333, 0.2482], ["N", 0.6667, 0.6667, 0.2482], ["N", 0.8333, 1.0, 0.2482], ["N", 0.6667, 0.1667, 0.2482], ["N", 0.8333, 0.5, 0.2482], ["N", 0.0, 0.8333, 0.2482], ["N", 1.0, 0.3333, 0.2482], ["H", 0.3333, 1.0, 0.2712], ["H", 0.1667, 0.1667, 0.2712], ["H", 0.3333, 0.5, 0.2712], ["H", 0.5, 0.8333, 0.2712], ["H", 0.6667, 0.6667, 0.2712], ["H", 0.6667, 0.1667, 0.2712], ["H", 0.8333, 0.5, 0.2712], ["H", 0.0, 0.8333, 0.2712], ["H", 1.0, 0.3333, 0.2712], ["O", 0.472, 0.9955, 0.9617], ["Hf", 0.0205, 0.4678, 0.914], ["O", 0.4235, 0.0873, 0.7948], ["O", 0.5011, 0.0042, 0.675], ["Hf", 0.3233, 0.3398, 0.933], ["O", 0.1262, 0.8186, 0.9591], ["O", 0.1501, 0.919, 0.8956], ["Hf", 0.2439, 0.3426, 0.812], ["O", 0.3331, 0.6786, 0.673], ["O", 0.034, 0.0186, 0.6696], ["O", 0.9185, 0.3892, 0.727], ["O", 0.3333, 0.0023, 0.7241], ["Hf", 0.8755, 0.1107, 0.8168], ["O", 0.6566, 0.3183, 0.9594], ["Hf", 0.6152, 0.2322, 0.816], ["O", 0.9964, 0.8899, 0.7277], ["O", 0.4188, 0.3458, 0.7888], ["Hf", 0.3476, 0.5934, 0.8857], ["O", 0.1561, 0.1753, 0.7847], ["O", 0.1806, 0.3591, 0.6706], ["O", 0.2475, 0.509, 0.7911], ["O", 0.9265, 0.2556, 0.9042], ["Hf", 0.7981, 0.2674, 0.7614], ["Hf", 0.6359, 0.6569, 0.9351], ["O", 0.7123, 0.8408, 0.7301], ["O", 0.1604, 0.3998, 0.7264], ["O", 0.1672, 0.2027, 0.9055], ["Hf", 0.9759, 0.8573, 0.815], ["O", 0.9213, 0.1868, 0.773], ["O", 0.8874, 0.9549, 0.791], ["O", 0.1882, 0.1441, 0.7304], ["Hf", 0.9972, 0.8203, 0.9315], ["O", 0.4511, 0.8222, 0.7849], ["O", 0.5923, 0.0768, 0.9104], ["O", 0.1431, 0.5481, 0.8718], ["O", 0.7614, 0.5682, 0.7308], ["Hf", 0.516, 0.1775, 0.7026], ["O", 0.2832, 0.2255, 0.8478], ["O", 0.6971, 0.124, 0.7989], ["O", 0.6879, 0.8451, 0.6724], ["O", 0.982, 0.4675, 0.6707], ["Hf", 0.7433, 0.2025, 0.8809], ["O", 0.0126, 0.6584, 0.9036], ["O", 0.3615, 0.7058, 0.9579], ["O", 0.0588, 0.6492, 0.7214], ["O", 0.5885, 0.7714, 0.8447], ["O", 0.4861, 0.2911, 0.7363], ["Hf", 0.4401, 0.6792, 0.8155], ["Hf", 0.8279, 0.5782, 0.8711], ["O", 0.6674, 0.1613, 0.7263], ["Hf", 0.1634, 0.0083, 0.6962], ["O", 0.8138, 0.6862, 0.9577], ["Hf", 0.5091, 0.1702, 0.9385], ["Hf", 0.295, 0.8737, 0.8006], ["O", 0.8158, 0.3085, 0.839], ["O", 0.8397, 0.7559, 0.8484], ["O", 0.1489, 0.2829, 0.9598], ["Sc", 0.0025, 0.3022, 0.6945], ["Hf", 0.59, 0.4813, 0.7613], ["O", 0.4362, 0.2534, 0.9076], ["Hf", 0.9938, 0.0635, 0.7521], ["Hf", 0.8652, 0.5114, 0.6979], ["O", 0.1473, 0.9342, 0.7787], ["Hf", 0.1231, 0.5252, 0.7524], ["O", 0.6422, 0.8188, 0.9581], ["Hf", 0.0121, 0.7517, 0.7535], ["Hf", 0.3322, 0.8228, 0.7016], ["O", 0.9079, 0.1129, 0.7185], ["Hf", 0.4704, 0.3424, 0.8679], ["Sc", 0.6841, 0.6795, 0.698], ["O", 0.8136, 0.407, 0.8946], ["O", 0.8308, 0.649, 0.6731], ["O", 0.3423, 0.7769, 0.898], ["O", 0.8219, 0.1582, 0.6705], ["O", 0.5541, 0.6366, 0.785], ["O", 0.9783, 0.0187, 0.8428], ["O", 0.5193, 0.8943, 0.7218], ["O", 0.0054, 0.4824, 0.9564], ["O", 0.1659, 0.7172, 0.7742], ["Hf", 0.1747, 0.7609, 0.8707], ["O", 0.3506, 0.1597, 0.6745], ["O", 0.3492, 0.1905, 0.9598], ["Sc", 0.0126, 0.4596, 0.8283], ["O", 0.9666, 0.4428, 0.7842], ["O", 0.8815, 0.6982, 0.7868], ["O", 0.6508, 0.4636, 0.848], ["O", 0.3575, 0.5031, 0.8448], ["O", 0.3189, 0.6626, 0.7309], ["Sc", 0.3311, 0.5102, 0.6976], ["Hf", 0.4895, 0.8582, 0.9329], ["O", 0.5475, 0.2006, 0.8588], ["O", 0.5085, 0.5678, 0.7294], ["O", 0.4642, 0.4907, 0.8994], ["O", 0.2286, 0.4705, 0.9172], ["O", 0.5786, 0.7666, 0.9039], ["O", 0.4885, 0.4949, 0.9593], ["O", 0.1675, 0.8982, 0.8367], ["O", 0.839, 0.1318, 0.9599], ["O", 0.9912, 0.6261, 0.8439], ["O", 0.3075, 0.7587, 0.8351], ["Hf", 0.9807, 0.1355, 0.9339], ["O", 0.6832, 0.3608, 0.7801], ["Hf", 0.5203, 0.7468, 0.7494], ["Hf", 0.1257, 0.0635, 0.8739], ["Hf", 0.7109, 0.0001, 0.7012], ["O", 0.7645, 0.0462, 0.859], ["O", 0.6735, 0.341, 0.6774], ["O", 0.9291, 0.9712, 0.9017], ["O", 0.1908, 0.8532, 0.6742], ["Hf", 0.3173, 0.1549, 0.7648], ["O", 0.9988, 0.9823, 0.9578], ["Hf", 0.7532, 0.8531, 0.8718], ["O", 0.0504, 0.2892, 0.8284], ["O", 0.5091, 0.5411, 0.673], ["O", 0.774, 0.6884, 0.9013]]}, "definitions": "The barrier for holes is the channel's valence edge less the insulator's, and that for electrons is the insulator's conduction edge less the channel's. By our own rule, the glass's valence edge passes over one filled level for every 20 anions, which in oxides usually puts it 0.2 to 0.7 eV under the highest, and with nitrogen can put it further. Its conduction edge passes over up to as many empty levels that are spread over fewer than ten atoms.", "run_times": ["r²SCAN and HSE06 on the channel's crystal (4 atoms): 11 s on 16 vCPUs (Intel Xeon).", "melt, quench and vibrations of the glass with PET-MAD, 6 runs (106 atoms): 2,211 to 2,326 s each on 4 vCPUs (AMD EPYC).", "r²SCAN relaxation of the glass in the DFT code, 6 runs (106 atoms): 157 to 809 s each on 16 vCPUs (AMD EPYC, Intel Xeon).", "levels of the glass in the DFT code, once with HSE06 and twice with dielectric-dependent PBE0, 6 runs (106 atoms): 526 to 819 s each on 16 vCPUs (AMD EPYC, Intel Xeon).", "melt and quench of the insulator on the channel with PET-MAD, 10 runs (283 atoms): 843 to 2,110 s each on 16 vCPUs (AMD EPYC, Intel Xeon).", "r²SCAN relaxation of the stack in the DFT code, 10 runs (373 atoms): 414 to 1,133 s each on 16 vCPUs (AMD EPYC, Intel Xeon)."]}